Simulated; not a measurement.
{"formula": "GaN", "space_group": "P6_3mc", "property": "a dopant's or impurity's charge states, levels and formation energy", "of": {"defect": "Y on Ga's site"}, "series": ["Guests on Ga's site in GaN (P6_3mc)", "Y on Ga's site in different crystals"], "results": {"r²SCAN": {"method": {"name": "r²SCAN supercell at one k-point, searched from several starting structures in PBEsol, corrected for its size, and set against HSE06's band edges, with the energies of the states that are stable or nearly so from a larger supercell of 140 atoms", "program": "VASP 6.6.1 for the supercells and the alignment of the band edges, and our DFT code for the host's permittivities, gap in HSE06 and competing phases, with our own scripts for the search, the relaxations and the size correction", "known_error": "As it's run here, against 16 measured levels of s and p elements on a site (12 in Si or Ge), this method was 0.09 eV off on average, or 7% of the gap (34% at worst), where guessing mid-gap is 31% off. That passed our mark. It gave no value for 2 more. The tests of the method as it's run here weren't blind: the calculation, and our rules for which values count, were refined after results on those cases had been seen, though nothing was fitted to them. Formation energies were checked only for 8 interstitial 3d metals in Si, and were 0.43 eV (16%) from measured ones on average, and mostly too low.", "formation_energies": "They are VASP's, all lowered by 0.03 eV, which is our DFT code's difference from it on single points at a charge of 0, each with its own elements. That is because VASP's PAW files here are lighter."}, "values": {"host_band_gap_in_HSE06_eV": 3.21, "stable_charges": [0], "transition_levels": [], "formation_energy_with_fermi_level_at_valence_band_top_eV": {"0": 1.69}, "formation_energy_with_fermi_level_in_mid_gap_eV": 1.69, "growth_for_these_energies": {"favours_the_defect": "most", "chemical_potentials_from_elements_at_0_K_eV": {"Y": -2.62, "Ga": 0.0}, "in_equilibrium_with": ["solid YN from the Materials Project"]}}, "bader_charges": {"method": "Bader's partition of r²SCAN's density in our DFT code, on VASP's structures and spins, in units of e. They are usually much smaller than formal charges.", "by_the_cell's_charge": {"0": {"guest": 1.98, "atom_that_it_replaces": 1.67, "nearest_neighbours": [{"element": "N", "count": 4, "mean_charge": -1.73, "in_the_perfect_crystal": -1.67}]}}}, "second_code": {"method": "Our DFT code repeated the stable states in r²SCAN as single points on VASP's structures and spins, with its own PAW files and its own energies of the elements. It then searched each for a lower electronic state, with the spin free and the atoms held. The structures, the band edges, any change in a larger supercell and any hydrogen-like estimate are taken from the first calculation, so those aren't checked.", "formation_energy_from_the_elements_in_mid_gap": {"VASP_eV": -0.9, "dft_eV": -0.93, "difference_as_percent": -3.7}, "search_by_charge": {"0": "It found no state more than 0.05 eV lower."}}}, "HSE06": {"method": {"name": "HSE06 supercell at one k-point, with the atoms relaxed from where r²SCAN left them after a search in PBEsol, and corrected for its size, with r²SCAN's changes of energy in a larger supercell of 140 atoms", "program": "Our DFT code, after the semilocal runs in VASP 6.6.1, with our own scripts for the search, the relaxations and the size correction", "known_error": "As it's run here, against 18 measured levels of s and p elements on a site (13 in Si or Ge), this method was 0.08 eV off on average, or 9% of the gap (36% at worst), and mostly too high, where guessing mid-gap is 32% off. That passed our mark. The tests of the method as it's run here weren't blind: the calculation, and our rules for which values count, were refined after results on those cases had been seen, though nothing was fitted to them."}, "values": {"host_band_gap_eV": 3.21, "stable_charges": [0], "transition_levels": []}}, "DD-RSH-CAM": {"method": {"name": "DD-RSH-CAM supercell at one k-point, with the atoms relaxed from where r²SCAN left them after a search in PBEsol, and corrected for its size, with r²SCAN's changes of energy in a larger supercell of 140 atoms", "program": "Our DFT code, after the semilocal runs in VASP 6.6.1, with our own scripts for the search, the relaxations and the size correction", "known_error": "As it's run here, against 16 measured levels of s and p elements on a site (13 in Si or Ge), this method was 0.10 eV off on average, or 10% of the gap (42% at worst), and mostly too high, where guessing mid-gap is 31% off. That passed our mark. It gave no value for 2 more. The tests of the method as it's run here weren't blind: the calculation, and our rules for which values count, were refined after results on those cases had been seen, though nothing was fitted to them."}, "values": {"host_band_gap_eV": 3.63, "stable_charges": [0], "transition_levels": []}}}, "agreement": "The functionals r²SCAN, HSE06 and DD-RSH-CAM agree that this defect stays neutral, with no donor or acceptor level. These results aren't independent: the hybrids start from r²SCAN's structures and spins, or from each other's, and try no other charge, and r²SCAN takes HSE06's band edges.", "formation_energy_from_the_elements_in_mid_gap": {"about": "The guest comes from its element at 0 K, and any atom that it replaces returns to its own, so no compound limits their chemical potentials. The Fermi level is in the middle of HSE06's gap, and each method has its own lowest charge there. The elements have r²SCAN's structures and magnetic orders in each method, but for weak moments and moves worth under 0.05 eV, and any change that r²SCAN found in a larger supercell is added in each. Unless it's noted otherwise, the r²SCAN and rev-vdW-DF2 values are VASP's, shifted by our DFT code's difference from it on single points in r²SCAN. The HSE06 value comes from the same code and supercells as its levels, with no dispersion forces. The rev-vdW-DF2 value comes from single points in VASP on r²SCAN's structures and spins, at each charge within 0.5 eV of the lowest in r²SCAN. HSE06's and rev-vdW-DF2's formation energies haven't been checked against measurements. HSE06's value rests on elemental Y, and a hybrid is poorly suited to a metal with partly filled d bands.", "r²SCAN": {"program": "VASP, shifted towards our DFT code", "charge": 0, "energy_eV": -0.93}, "HSE06": {"program": "our DFT code", "charge": 0, "energy_eV": -0.88, "by_charge_with_fermi_level_at_valence_band_top_eV": {"0": -0.88}}, "rev-vdW-DF2": {"program": "VASP, shifted towards our DFT code", "charge": 0, "energy_eV": -0.85}, "agreement": {"on_the_sign": "they agree", "spread_eV": 0.08, "spread_as_percent_of_the_mean_size": 9}}, "explaining_quantities": {"about": "These are for the first supercell, and the charges that came out stable, except those whose energy is only an estimate. Each functional relaxes from the last one's structure, and stops once it's predicted to gain under 8 meV more (16 in r²SCAN, after its first step), so distances may be a few hundredths of an Å off its own minimum, or still the last one's. One k-point can split bonds that should be equal, by as much as 6% for a soft centre in a narrow gap, and so a splitting of that size doesn't show a real distortion. A guest's move off its site may be false too. Orbitals are Kohn–Sham ones at the supercell's one k-point, which misses the band edges, and count from that functional's own valence-band top with no correction for the cell's charge, so they aren't transition levels. The nearest atoms needn't all be bonded.", "host_band_edges_on_r²SCAN's_structure_with_the_mean_potentials_aligned": {"r²SCAN": {"valence_band_top_eV": 0.0, "conduction_band_bottom_eV": 2.33}, "HSE06": {"valence_band_top_eV": -0.56, "conduction_band_bottom_eV": 2.65}}, "host_static_permittivity_in_r²SCAN_principal_values": [9.6, 9.6, 10.6], "r²SCAN": {"moments_and_shares": "within VASP's atomic spheres", "nearest_atoms_of_the_replaced_atom_Å": {"N": [1.95, 1.95, 1.95, 1.95]}, "by_charge": {"0": {"nearest_atoms_Å": {"N": [2.17, 2.18, 2.18, 2.21]}, "guest_off_its_site_Å": 0.04, "largest_move_of_a_host_atom_Å": 0.25, "the_cell's_moment_μB": 0, "highest_filled_orbital": {"eV": -0.15, "percent_on_the_guest": 4}, "lowest_empty_orbital": {"eV": 3.37, "percent_on_the_guest": 1}}}}, "HSE06": {"moments_and_shares": "Hirshfeld's and Voronoi's, in our DFT code", "nearest_atoms_of_the_replaced_atom_Å": {"N": [1.95, 1.95, 1.95, 1.95]}, "by_charge": {"0": {"nearest_atoms_Å": {"N": [2.15, 2.16, 2.16, 2.19]}, "guest_off_its_site_Å": 0.04, "largest_move_of_a_host_atom_Å": 0.23, "the_cell's_moment_μB": 0, "highest_filled_orbital": {"eV": -0.21, "percent_on_the_guest": 1}, "lowest_empty_orbital": {"eV": 4.27, "percent_on_the_guest": 1}}}}, "DD-RSH-CAM": {"moments_and_shares": "Hirshfeld's and Voronoi's, in our DFT code", "nearest_atoms_of_the_replaced_atom_Å": {"N": [1.95, 1.95, 1.95, 1.95]}, "by_charge": {"0": {"nearest_atoms_Å": {"N": [2.15, 2.16, 2.16, 2.19]}, "guest_off_its_site_Å": 0.03, "largest_move_of_a_host_atom_Å": 0.22, "the_cell's_moment_μB": 0, "highest_filled_orbital": {"eV": -0.22, "percent_on_the_guest": 1}, "lowest_empty_orbital": {"eV": 4.79, "percent_on_the_guest": 1}}}}}, "structure": {"host": {"relaxed_in": "r²SCAN", "relaxed_by": "our DFT code", "cell": {"a": 3.184, "c": 5.184}, "sites": [["Ga", "2b", "1/3", "2/3", 0], ["N", "2b", "1/3", "2/3", 0.3768]], "starting_structure": "a calculated one from the Materials Project"}, "defect_in_r²SCAN": {"supercell_vectors_Å": [[9.552, 0.0, 0.0], [4.776, 8.272, 0.0], [0.0, 0.0, 10.369]], "the_16_nearest_atoms_from_the_guest_by_charge_Å": {"0": [["N", -1.78, -1.03, -0.69], ["N", 1.8, -1.01, -0.69], ["N", 0.02, 2.07, -0.69], ["N", 0.01, 0.0, 2.21], ["N", 0.01, 0.0, -3.15], ["Ga", -3.22, 0.0, 0.03], ["Ga", -1.61, -2.78, 0.03], ["Ga", 1.64, -0.94, -2.6], ["Ga", -1.63, -0.94, -2.61], ["Ga", 0.01, 1.89, -2.6], ["Ga", 1.64, -2.78, 0.03], ["Ga", -1.59, 2.81, 0.03], ["Ga", 3.24, 0.0, 0.03], ["Ga", 1.62, 2.8, 0.03], ["Ga", -1.6, -0.92, 2.69], ["Ga", 1.62, -0.92, 2.69]]}}}, "notes": {"on all the methods": ["Charges from +2 to −2 were calculated, in a supercell of 72 atoms whose images lie 9.6 Å apart. There, at one mean-value k-point, away from Γ, VASP relaxed 23 defect structures with PBEsol, and then, with r²SCAN, the best at each charge that the defect held. A relaxation stops, often at its first step in the second functional, once it is predicted to gain under 4 meV more in the first or 8 meV in the second (16 after its first step), and that gain is counted. One that runs out of steps may have up to 50 meV left. The size correction (after Kumagai and Oba) uses a static permittivity of 9.6 to 10.6 by axis. Of the structures in PBEsol, 4 began from random distortions, at a charge of 0. Where PBEsol left other forms near the best there, the lowest few were relaxed in r²SCAN too. That stage found no clearly lower state that is counted.", "An electron that might trap itself beside it wasn't sought.", "Only the nearest neighbours are listed, so longer bonds may be left out.", "Every value leaves out spin–orbit coupling, which in r²SCAN hardly changes the host's gap.", "The host was relaxed with its symmetry kept. On a coarser k-mesh that both codes took, VASP's gap with the supercell's PAW files differs from our DFT code's in HSE06 by −0.009 eV (−0.3%), and in DD-RSH-CAM by −0.003 eV (−0.1%).", "DD-RSH-CAM's share of exact exchange comes from the electronic permittivity in r²SCAN, and wasn't made self-consistent. Fitted to the screening in the random-phase approximation on r²SCAN's bands, its inverse range is 1.44 Å⁻¹.", "The search can still miss a lower structure. In 91 settled defects of a random sample, twelve further random starting structures at each charge that they held lowered the least energy at some Fermi level by over 0.1 eV in 11, in r²SCAN's first supercell. The median of those falls was 0.4 eV (17% of the gap), and the largest 1.9 eV. Counting unstable charges too, 27 of 424 states fell by over 0.1 eV. This record's values include no such further random structures.", "To scale any error here, 0.1 eV is 3.1% of this crystal's gap in HSE06. The tests and other runs of ours that the methods' notes cite mostly used earlier builds of the programs."], "on r²SCAN": ["Aligned by the mean electrostatic potential, HSE06's valence-band top lies 0.56 eV below r²SCAN's, and its conduction-band bottom 0.32 eV above r²SCAN's, whose gap is 2.33 eV with the supercell's settings. Unless it is said below, a deep level stays put while those edges move, so its depth changes by that edge's shift.", "With r²SCAN, VASP also relaxed the states that are stable or nearly so in a larger supercell, of 140 atoms whose images lie 12.2 Å apart, and corrected them likewise. That changed their energies by −0.09 eV at 0. The results include those changes, while the structures are the first cell's. Any other charge takes the change of the nearest one that was repeated. Counting from the valence-band top, the first cell alone gave no level in the gap.", "The defect is neutral at every Fermi level, with no level in the gap.", "At a charge of 0, it has 4 N at 2.17 to 2.21 Å, where Ga had 4 N at 1.95 Å.", "With the Fermi level at the valence-band top, the formation energy is 4.54 eV at a charge of +2. By these runs that charge is never stable, and in a larger cell the defect may not keep it.", "N₂ is taken as no richer than at 1000 K and 1 bar, and all else is at 0 K.", "HSE06 often makes so wide a gap too narrow, by a few tenths of an eV or, in the widest, by over 2 eV, so levels may lie further from one edge or both than is given, and one just inside the true gap may be missed. The edges' error also passes into the formation energies of charged states, and of those with a shallow or localised carrier.", "The chemical potentials rest on energies at 0 K in r²SCAN, by our DFT code, of the elements, the host and any competing phases, each relaxed within its symmetry and searched for lower magnetic states in small cells. Those phases were picked from lists of known and predicted crystals by earlier calculations and learned potentials' estimates, so one may have been missed. Unmeasured cells that seem to be only the host with a little of the guest weren't counted.", "The formation energy depends only on the difference between the two chemical potentials, and other pairs may give the same."], "on HSE06": ["Our DFT code then relaxed the perfect cell and two of the defect's structures in HSE06, on the same lattice. The perfect cell's atoms hardly moved. The valence-band top and the gap of 3.21 eV are HSE06's by our DFT code for the crystal's own cell, whose atoms were relaxed likewise, but on a k-mesh and with its symmetry kept. That hardly changed the gap.", "At each structure's end our DFT code searched for a lower electronic state, with the net spin free. The atoms were held in that search, so it can miss a state that is lower only once they have moved. For the states that count it found none more than 0.03 eV lower.", "With r²SCAN, VASP also relaxed the states that are stable or nearly so in a larger supercell, of 140 atoms whose images lie 12.2 Å apart, and corrected them likewise. That changed their energies by −0.09 eV at 0. HSE06 wasn't run in that cell, and its energies at those charges are given the same changes. Any other charge takes the change of the nearest one that was repeated.", "The defect is neutral at every Fermi level, with no level found in the gap. No positive state was found to be stable in the gap. No negative state was found to be stable in the gap.", "Counting from the valence-band top, the study from r²SCAN's energies, in the same gap, has no level in the gap.", "At a charge of 0, it has 4 N at 2.15 to 2.19 Å, where Ga had 4 N at 1.95 Å.", "The defect's own relaxation in HSE06 gained 0.01 eV at +2 and 0.01 eV at 0.", "HSE06 often makes so wide a gap too narrow, by a few tenths of an eV or, in the widest, by over 2 eV, so levels may lie further from one edge or both than is given, and one just inside the true gap may be missed."], "on DD-RSH-CAM": ["Our DFT code then relaxed the perfect cell and two of the defect's structures in DD-RSH-CAM, on the same lattice. The perfect cell's atoms hardly moved. The valence-band top and the gap of 3.63 eV are DD-RSH-CAM's by our DFT code for the crystal's own cell, whose atoms were relaxed likewise, but on a k-mesh and with its symmetry kept. That hardly changed the gap. DD-RSH-CAM's share of exact exchange falls from 100% at short range to 18% at long range, which is the inverse of the crystal's electronic permittivity, and is half way between at 0.3 Å.", "At each structure's end our DFT code searched for a lower electronic state, with the net spin free. The atoms were held in that search, so it can miss a state that is lower only once they have moved. For the states that count it found none more than 0.03 eV lower.", "With r²SCAN, VASP also relaxed the states that are stable or nearly so in a larger supercell, of 140 atoms whose images lie 12.2 Å apart, and corrected them likewise. That changed their energies by −0.09 eV at 0. DD-RSH-CAM wasn't run in that cell, and its energies at those charges are given the same changes. Any other charge takes the change of the nearest one that was repeated.", "The defect is neutral at every Fermi level, with no level found in the gap. No positive state was found to be stable in the gap. No negative state was found to be stable in the gap.", "Counting from the valence-band top, the study from r²SCAN's energies, in HSE06's gap of 3.2 eV, has no level in the gap.", "At a charge of 0, it has 4 N at 2.15 to 2.19 Å, where Ga had 4 N at 1.95 Å.", "The defect's own relaxation in DD-RSH-CAM gained 0.03 eV at +2 and 0.02 eV at 0."]}, "run_times": ["HSE06 single point, with a search for lower states, in our DFT code (72 atoms): 183 s on 8 vCPUs (AMD EPYC).", "HSE06 relaxation, with a search for lower states, in our DFT code (72 atoms): 93 s on 8 vCPUs (AMD EPYC).", "HSE06 band edges of the host in our DFT code (4 atoms): 6 s on 16 vCPUs (AMD EPYC).", "HSE06 relaxation of the host's own cell in our DFT code (4 atoms): 14 s on 8 vCPUs (Intel Xeon).", "HSE06 band edges of the host in our DFT code (4 atoms): 13 s on 8 vCPUs (AMD EPYC).", "HSE06 relaxation, with a search for lower states, in our DFT code, 2 runs (72 atoms): 17 s each on one H200.", "DD-RSH-CAM single point, with a search for lower states, in our DFT code (72 atoms): 326 s on 8 vCPUs (AMD EPYC).", "DD-RSH-CAM relaxation, with a search for lower states, in our DFT code (72 atoms): 157 s on 8 vCPUs (AMD EPYC).", "DD-RSH-CAM band edges of the host in our DFT code (4 atoms): 7 s on 16 vCPUs (AMD EPYC).", "DD-RSH-CAM relaxation of the host's own cell in our DFT code (4 atoms): 15 s on 8 vCPUs (AMD EPYC).", "DD-RSH-CAM band edges of the host in our DFT code (4 atoms): 21 s on 8 vCPUs (Intel Xeon).", "DD-RSH-CAM relaxation, with a search for lower states, in our DFT code, 2 runs (72 atoms): 23 to 37 s each on one H200.", "HSE06 single point of a reference in our DFT code, 2 runs (2 to 4 atoms): 38 to 66 s each on 8 vCPUs (AMD EPYC, Intel Xeon).", "r²SCAN single point, with a search for lower states, in our DFT code, 2 runs (72 atoms): 39 to 71 s each on 8 vCPUs (AMD EPYC, Intel Xeon).", "r²SCAN single point of a reference in our DFT code, 2 runs (2 to 4 atoms): 4 to 10 s each on 8 vCPUs (AMD EPYC, Intel Xeon)."]}